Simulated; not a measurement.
{"formula": "SrSc3(BO3)4", "space_group": "R32", "property": "surface energy and work function", "of": {"face": "(1 0 -1 1)", "terminations": ["half a plane of O, with O at 0.13 Å and Sc at 0.52 Å beneath it as cut", "half a plane of O, with O at 0.87 Å and O at 1.60 Å beneath it as cut"]}, "method": {"name": "r²SCAN on a slab", "program": "dft", "known_error": "In our r²SCAN tests on four faces of Fe and Ni, work functions were 0.25 to 1.0 eV too low, and Fe's mean surface energy matched measurement; other magnets' are untested."}, "notes": ["The slab was started in the crystal's magnetic order, and no other was tried at the face.", "The surface stress is rough: in our test on one face of a metal, it went from 0.8 to 1.9 N/m with the mesh and the thickness.", "The cut leaves half of one plane on each side, and a face that ends in a whole plane can have very different values.", "The cut breaks 7.8 Sc–O (2.04 to 2.15 Å), 2.6 Sr–O (2.55 Å) and 1.3 B–O (1.37 Å) bonds per nm², for the two new faces together.", "The slab's two sides differ, so its energy and stress are their means, and any pair of numbers is in the order of the terminations.", "The slab is bare and stoichiometric. A learned potential (PET-OMat) chose its cut and starting positions, from which r²SCAN relaxed it, with its middle held. A reconstruction may have been missed, and no other thickness was tried.", "The remaining notes are on the crystal's structure and ground state.", "Without a U, r²SCAN can turn an insulating oxide or halide with moments into a metal.", "r²SCAN can give a metal moments that are too large, or that the real one lacks, and can choose the wrong order."], "caution": "Some of these results are doubtful; see the notes after them.", "values": {"mean_surface_energy_J_per_m2": 0.66, "work_function_eV": null, "mean_tensile_surface_stress_averaged_over_directions_N_per_m": 1.4, "outer_atoms_move_out_from_slab_middle_A": [{"O": 0.11}, {"O": -0.22}]}, "structure": {"cell": {"a": 9.84, "c": 8.083}, "sites": [["Sr", "3a", 0, 0, 0], ["Sc", "9d", 0.5512, 0, 0], ["B", "3b", 0, 0, 0.5], ["B", "9e", 0.4467, 0, 0.5], ["O", "9e", 0.5871, 0, 0.5], ["O", "9e", 0.8603, 0, 0.5], ["O", "18f", 0.023, 0.2179, 0.1884]], "relaxed_in": "r²SCAN", "starting_structure": "a calculated one from the Alexandria database", "slab": {"atoms": 80, "thickness_A": 11.7, "surface_cell": {"a": 7.83, "b": 9.84, "gamma": 90.0}}}, "ground_state": {"method": "r²SCAN", "program": "dft", "energy_above_hull_meV_per_atom": 40, "magnetic_order": "ferromagnetic", "kind_of_order_is_decided_in_this_method": false}, "notes_on_the_results": {"notes": ["The crystal has next to no gap, but the slab has one of 0.30 eV, and its Fermi level is taken at the middle of that. So its levels are unreliable, and aren't given as values.", "Relaxing forms new O–O bonds of 1.33 Å.", "It moves O atoms by up to 1.4 Å, so the values are of a face that has rearranged, and may no longer end as it was cut.", "Another cut of this face gives 0.7 J/m², as the mean of its two sides.", "The remaining notes are on the crystal's structure and ground state.", "The magnetic order is undecided, since the lowest states are too close to rank with confidence.", "The ground state's Fermi level lies about 0.3 eV below a gap of about 4.9 eV, with 1 hole between them for every 20 atoms. A functional without exact exchange, or a high symmetry, can spread out a carrier that the real crystal traps."]}, "run_times": {"this_property": ["The learned potential PET-OMat, first guess at the structure, which DFT may not use (20 atoms): 11 s on 4 vCPUs (AMD EPYC).", "The learned potential PET-OMat, screening and relaxations of candidate slabs, 4 runs: from 94 s (at most 96 atoms, 1 face) to 23 min (at most 200 atoms, 7 faces) on 16 vCPUs (AMD EPYC), summing to 31 min.", "r²SCAN relaxation in a fixed cell, 4 runs (spin-polarised, cell with vacuum): from 1.7 min (60 atoms, 30 k-points, 6 steps) to 14 min (80 atoms, 20 k-points, 10 steps) on 16 vCPUs, summing to 21 min.", "r²SCAN single point, 8 runs (spin-polarised): from 52 s (20 atoms, 882 k-points) to 7.5 min (40 atoms, 81 k-points, cell with vacuum) on 16 vCPUs, summing to 31 min.", "r²SCAN single point with band energies (80 atoms, 42 k-points, bands at 17 k-points, spin-polarised, cell with vacuum): 10 min on 16 vCPUs (Intel Xeon).", "Together these used 25 vCPU-hours.", "These runs were for 4 cuts of its faces together."]}}